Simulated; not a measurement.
{"material": "amorphous SiO₂/largely crystalline HfO₂ with an oxide layer of 75% W and 25% Sr", "family": "dipole layers between amorphous silica and largely crystalline hafnia", "design": {"dopant": "W", "codopant": "Sr", "share": 25}, "added_cations_1e14_per_cm2": {"Sr": 1.81, "W": 5.44}, "method": "Learned potentials made this structure. NEP89 quenched the two films, and PET-MAD relaxed them, and then, with every mass set to 25 u, melted the middle of the stack at 5000 K, held it at 3200 K for 4.5 ps, cooled it to 1400 K in 9 ps and then to 100 K, and relaxed it. r²SCAN at 500 eV (PAW, Γ point, dipole correction) then relaxed it for up to 12 steps, towards 0.12 eV/Å. Atoms tagged 0 stayed where the potentials put them, and those tagged 2 moved as one body. The undoped stacks' and crystalline oxides' values were calculated beforehand in the DFT code, with the same PAW files. A threshold shift is the vacuum step of a blank, which is the same stack with a layer of HfO₂, less this stack's.", "check_against_measurements": "This method missed its check: for six elements, differences between mean shifts were 0.32 V off, where 0.25 was allowed and predicting no change gives 0.44. That supports a large change's direction, and not its size. The other quantities are unchecked. Measured with Sr alone, in other stacks: the most negative of five caps of unknown dose (Kirsch et al., Applied Physics Letters, 2008), whose shifts were 0.25 to 0.6 V in size (Sivasubramani et al., VLSI Symposium 2007). No measured shift was compared for W.", "limits": "There is no silicon channel, gate metal or fixed charge, and the layer was put at the interface by hand. The potentials have no explicit long-range electrostatics. PET-MAD's energies favour large dipoles more than r²SCAN's do, so it probably exaggerates differences between layers. The slab's free faces can set its gap. The melt's height is fixed by an assumed volume for each oxide, which the added thickness mostly repeats.", "note": "This is one small glass. Its step scatters from glass to glass by 0.6 to 1.2 V, depending on the layer, so only the mean of many is a prediction. A state's shares are as the DFT code divides it among the atoms, and another division would give other shares.", "zero_of_the_shifts": "The blank only adds HfO₂ to HfO₂, which should shift nothing, yet its vacuum step lies 0.26 ± 0.05 V from that of the stack with no layer, for an unknown cause. So the zero of these shifts is unsure by about that much, and those from the blank were mostly more negative than the measured ones.", "threshold_shift_of_all_cells_V": {"mean": -0.501, "standard_error": 0.077, "cells": 128, "mean_from_the_stack_with_no_layer": -0.236}, "r2SCAN": {"vacuum_step_hafnia_less_silica_eV": -0.187, "slab_gap_eV": 3.035, "highest_filled_state_shares": {"O": 0.93, "Si": 0.05, "Hf": 0.0, "W": 0.0, "Sr": 0.01}, "lowest_empty_state_shares": {"O": 0.42, "Si": 0.04, "Hf": 0.0, "W": 0.54, "Sr": 0.0}, "threshold_shift_V": -0.781, "largest_force_left_eV_per_angstrom": 1.06, "dopants": {"Sr": {"effective_coordination_number": 5.56, "oxygen_bond_angstrom": 2.543, "share_of_its_oxygens_on_Si": 0.25, "share_of_its_oxygens_on_Hf": 0.25}, "W": {"effective_coordination_number": 4.46, "oxygen_bond_angstrom": 1.835, "share_of_its_oxygens_on_Si": 0.14, "share_of_its_oxygens_on_Hf": 0.54}}, "Si_O_Si_bridges": 45, "oxygens_on_one_Si": 6, "O_O_bonds": 0}, "structure_from_the_learned_potentials": {"cell_angstrom": [10.5, 10.5, 31.0], "elements": "O O O Si O O Si O O Si Si Si O O Si Si O Si O Si O Si Si Si O O Si O Si O O O Si Si O O Si O O Si O O Si O O O O O O O O O O Si O Si Si O O Si O O O O O O O O Si O O O O Hf Hf O O O O O O O O Hf Hf O O Hf O O O Hf O O O O Hf Hf O O O O Hf O Hf O O O Hf O Hf Hf O O O O O Hf Hf Hf O O O Hf Hf O O Hf O Hf O O O Hf O Hf O O O O Hf O Hf O O O O O O O O W O O W W O O O O O W O O Sr O W O W O Sr O", "tags": "0110111100111100010000100000110111010111101111010000110011100111100010102121122122212112121111111122221112222122121112211221221112222211211222111111111111111111111111111111", "positions_angstrom": [[9.99, 1.163, 5.683], [6.937, 1.26, 11.163], [1.808, 9.865, 11.662], [6.334, 0.602, 7.473], [0.073, 8.729, 9.609], [4.688, 7.317, 13.752], [7.275, 2.688, 11.844], [7.994, 6.196, 10.227], [8.33, 4.993, 8.175], [7.31, 4.896, 9.439], [0.016, 1.6, 9.517], [4.077, 8.257, 10.1], [7.749, 9.346, 11.106], [0.124, 2.766, 10.627], [10.016, 8.405, 8.063], [2.273, 7.023, 7.293], [2.165, 5.665, 6.395], [4.454, 6.233, 12.51], [5.89, 4.426, 8.759], [10.462, 2.546, 6.472], [2.137, 4.033, 8.464], [7.879, 7.685, 6.249], [2.406, 4.217, 12.372], [8.198, 4.75, 6.558], [9.816, 9.944, 7.562], [5.176, 10.099, 6.921], [4.969, 8.501, 7.143], [7.59, 0.715, 6.454], [4.528, 2.271, 13.265], [5.746, 5.355, 12.532], [8.616, 7.689, 7.687], [3.538, 3.096, 12.274], [10.141, 3.402, 12.038], [9.554, 6.042, 10.716], [2.608, 6.528, 8.818], [7.432, 3.733, 10.596], [9.007, 10.452, 6.238], [0.175, 5.814, 9.554], [2.108, 4.796, 10.899], [7.723, 0.248, 10.233], [4.124, 6.907, 11.02], [3.49, 7.952, 6.698], [3.661, 8.095, 14.74], [9.653, 4.92, 11.836], [9.214, 0.756, 9.969], [2.796, 4.015, 16.266], [8.546, 9.016, 5.486], [8.775, 2.662, 12.567], [6.987, 0.029, 8.838], [0.841, 7.789, 7.342], [8.214, 6.169, 5.716], [1.482, 3.083, 6.111], [4.382, 9.355, 11.288], [3.313, 9.946, 12.381], [6.249, 7.796, 6.405], [5.566, 3.624, 7.36], [1.75, 5.275, 9.449], [2.597, 7.273, 15.597], [1.273, 0.603, 9.507], [2.477, 4.132, 6.879], [10.492, 2.224, 8.055], [6.089, 2.73, 12.95], [2.905, 9.159, 13.768], [2.69, 8.868, 9.468], [3.055, 5.514, 13.087], [5.664, 2.043, 7.673], [4.088, 3.887, 6.732], [4.992, 8.235, 8.732], [1.412, 9.609, 10.084], [6.736, 4.058, 6.312], [0.998, 3.557, 12.94], [9.41, 3.754, 6.128], [3.549, 0.462, 23.5], [8.993, 0.412, 21.373], [2.136, 5.719, 23.985], [4.249, 2.548, 14.809], [10.134, 0.298, 19.502], [8.757, 2.22, 25.465], [8.759, 9.216, 25.466], [2.889, 5.163, 19.143], [1.021, 0.469, 23.7], [6.272, 3.97, 23.7], [0.699, 9.22, 25.512], [6.5, 5.518, 20.236], [10.053, 0.468, 25.092], [6.815, 5.038, 18.284], [5.175, 7.887, 18.829], [2.137, 9.219, 23.986], [1.085, 6.277, 17.594], [8.758, 5.72, 25.467], [7.639, 0.36, 19.824], [9.425, 4.044, 21.487], [7.508, 2.022, 21.88], [2.197, 0.917, 15.68], [7.351, 7.45, 20.045], [4.77, 9.029, 21.284], [3.407, 7.53, 21.413], [6.569, 2.16, 20.113], [8.8, 7.463, 23.508], [3.507, 9.216, 25.458], [8.801, 0.464, 23.509], [0.699, 2.22, 25.513], [2.836, 5.756, 17.058], [2.313, 5.76, 21.843], [0.857, 5.972, 19.517], [6.273, 0.471, 23.7], [3.548, 3.966, 23.502], [1.02, 3.969, 23.697], [4.8, 7.469, 25.087], [10.058, 7.77, 19.537], [7.389, 9.22, 23.993], [2.135, 2.22, 23.985], [7.56, 9.258, 21.839], [5.947, 2.219, 25.514], [4.75, 6.028, 21.067], [7.682, 5.662, 21.889], [10.142, 2.106, 21.376], [4.8, 0.468, 25.086], [10.053, 3.968, 25.091], [0.759, 2.088, 19.454], [2.756, 2.316, 21.524], [1.022, 7.468, 23.699], [6.274, 7.47, 23.702], [3.354, 4.261, 20.945], [4.8, 3.968, 25.086], [5.947, 5.718, 25.514], [0.964, 9.246, 17.8], [6.32, 9.277, 20.068], [2.138, 2.25, 18.053], [7.387, 2.22, 23.992], [3.506, 2.217, 25.456], [3.508, 5.72, 25.457], [0.7, 5.718, 25.512], [10.053, 7.468, 25.091], [5.126, 0.76, 20.258], [8.931, 7.557, 21.357], [3.55, 7.464, 23.501], [5.263, 3.672, 20.443], [10.153, 9.241, 21.473], [8.798, 3.967, 23.509], [7.388, 5.72, 23.994], [5.947, 9.221, 25.513], [3.472, 0.365, 21.345], [2.385, 9.239, 22.001], [4.669, 8.87, 15.822], [9.853, 7.381, 11.64], [9.548, 9.557, 13.498], [9.746, 2.788, 18.31], [8.929, 0.238, 16.773], [9.497, 5.393, 18.593], [7.971, 3.834, 20.107], [8.453, 4.127, 17.934], [2.039, 7.791, 19.911], [7.244, 7.491, 16.48], [3.196, 2.151, 16.465], [8.656, 8.488, 12.467], [6.397, 9.743, 17.807], [6.702, 0.926, 15.454], [4.6, 1.497, 17.262], [4.853, 6.323, 16.676], [4.091, 0.757, 12.868], [0.731, 9.252, 19.51], [2.05, 0.164, 19.932], [7.662, 7.515, 13.477], [6.656, 5.465, 14.756], [10.15, 5.926, 21.345], [5.666, 7.907, 17.068], [8.392, 4.29, 16.186], [7.272, 0.712, 17.043], [0.796, 3.995, 20.242], [0.534, 9.74, 15.539], [7.171, 2.328, 18.022]]}, "structure_after_r2SCAN": {"cell_angstrom": [10.5, 10.5, 31.0], "elements": "O O O Si O O Si O O Si Si Si O O Si Si O Si O Si O Si Si Si O O Si O Si O O O Si Si O O Si O O Si O O Si O O O O O O O O O O Si O Si Si O O Si O O O O O O O O Si O O O O Hf Hf O O O O O O O O Hf Hf O O Hf O O O Hf O O O O Hf Hf O O O O Hf O Hf O O O Hf O Hf Hf O O O O O Hf Hf Hf O O O Hf Hf O O Hf O Hf O O O Hf O Hf O O O O Hf O Hf O O O O O O O O W O O W W O O O O O W O O Sr O W O W O Sr O", "tags": "0110111100111100010000100000110111010111101111010000110011100111100010102121122122212112121111111122221112222122121112211221221112222211211222111111111111111111111111111111", "positions_angstrom": [[9.99, 1.163, 5.683], [7.039, 1.227, 11.186], [1.823, 10.029, 11.541], [6.334, 0.602, 7.473], [0.075, 8.732, 9.602], [4.548, 7.808, 13.535], [7.415, 2.674, 11.799], [7.981, 6.186, 10.243], [8.33, 4.993, 8.175], [7.31, 4.896, 9.439], [0.088, 1.571, 9.494], [4.103, 8.265, 10.104], [7.83, 9.295, 11.001], [0.312, 2.675, 10.648], [10.016, 8.405, 8.063], [2.273, 7.023, 7.293], [2.165, 5.665, 6.395], [4.437, 6.444, 12.605], [5.89, 4.426, 8.759], [10.462, 2.546, 6.472], [2.137, 4.033, 8.464], [7.879, 7.685, 6.249], [2.425, 4.454, 12.398], [8.198, 4.75, 6.558], [9.816, 9.944, 7.562], [5.176, 10.099, 6.921], [4.969, 8.501, 7.143], [7.59, 0.715, 6.454], [4.637, 2.526, 13.092], [5.684, 5.543, 12.916], [8.616, 7.689, 7.687], [3.682, 3.503, 12.218], [10.271, 3.378, 12.011], [9.564, 6.018, 10.675], [2.608, 6.528, 8.818], [7.524, 3.695, 10.526], [9.007, 10.452, 6.238], [0.134, 5.814, 9.454], [2.013, 4.946, 10.922], [7.781, 0.233, 10.207], [4.254, 6.917, 10.992], [3.49, 7.952, 6.698], [3.701, 8.648, 14.597], [9.71, 4.853, 11.732], [9.269, 0.755, 9.939], [3.154, 4.496, 15.848], [8.546, 9.016, 5.486], [8.913, 2.612, 12.51], [6.987, 0.029, 8.838], [0.841, 7.789, 7.342], [8.214, 6.169, 5.716], [1.482, 3.083, 6.111], [4.382, 9.43, 11.218], [3.346, 10.249, 12.19], [6.249, 7.796, 6.405], [5.566, 3.624, 7.36], [1.719, 5.293, 9.426], [2.58, 7.948, 15.491], [1.32, 0.559, 9.315], [2.477, 4.132, 6.879], [10.492, 2.224, 8.055], [6.207, 2.887, 12.816], [2.925, 9.787, 13.724], [2.696, 8.813, 9.465], [2.955, 5.814, 13.092], [5.664, 2.043, 7.673], [4.088, 3.887, 6.732], [4.992, 8.235, 8.732], [1.432, 9.615, 10.004], [6.736, 4.058, 6.312], [1.092, 3.627, 12.95], [9.41, 3.754, 6.128], [3.587, 1.045, 22.932], [9.038, 1.077, 20.83], [2.174, 6.301, 23.417], [4.39, 2.601, 14.657], [10.397, 1.001, 19.214], [8.795, 2.803, 24.897], [8.797, 9.799, 24.898], [3.115, 5.898, 18.713], [1.059, 1.052, 23.132], [6.31, 4.553, 23.132], [0.737, 9.802, 24.944], [6.608, 6.026, 19.667], [10.091, 1.051, 24.524], [7.04, 5.49, 17.717], [5.09, 8.466, 18.559], [2.175, 9.801, 23.418], [1.026, 6.461, 17.229], [8.796, 6.303, 24.899], [7.77, 0.932, 19.166], [9.563, 4.733, 20.957], [7.443, 2.455, 21.298], [2.432, 1.332, 16.059], [7.407, 7.987, 19.496], [4.916, 9.618, 20.968], [3.629, 8.067, 20.82], [6.582, 2.719, 19.492], [8.838, 8.046, 22.94], [3.545, 9.799, 24.89], [8.839, 1.047, 22.941], [0.737, 2.802, 24.945], [2.862, 6.214, 16.717], [2.431, 6.418, 21.285], [1.041, 6.585, 19.214], [6.311, 1.054, 23.132], [3.586, 4.549, 22.934], [1.058, 4.551, 23.129], [4.838, 8.051, 24.519], [10.231, 8.275, 19.167], [7.427, 9.803, 23.425], [2.173, 2.803, 23.417], [7.663, 9.858, 21.272], [5.985, 2.802, 24.946], [4.93, 6.507, 20.674], [7.803, 6.236, 21.306], [10.205, 2.782, 21.011], [4.838, 1.051, 24.518], [10.091, 4.551, 24.523], [1.174, 2.657, 19.348], [2.745, 2.808, 20.941], [1.06, 8.051, 23.131], [6.312, 8.053, 23.134], [3.409, 4.82, 20.456], [4.838, 4.551, 24.518], [5.985, 6.301, 24.946], [0.837, 9.784, 17.542], [6.401, 9.862, 19.63], [2.658, 3.196, 18.096], [7.425, 2.803, 23.424], [3.544, 2.8, 24.888], [3.546, 6.303, 24.889], [0.738, 6.3, 24.944], [10.091, 8.051, 24.523], [5.257, 1.227, 19.777], [8.989, 8.092, 20.818], [3.588, 8.047, 22.933], [5.26, 4.203, 19.8], [10.205, 9.839, 20.972], [8.836, 4.55, 22.941], [7.426, 6.302, 23.426], [5.985, 9.804, 24.945], [3.625, 0.865, 20.851], [2.401, 9.775, 21.376], [4.808, 9.417, 15.545], [9.918, 7.32, 11.624], [9.686, 9.596, 13.334], [10.167, 3.413, 18.096], [9.214, 0.63, 16.492], [9.55, 5.871, 18.747], [7.972, 4.289, 19.699], [8.804, 4.584, 17.675], [2.247, 8.376, 19.333], [7.298, 7.94, 16.259], [3.521, 2.69, 16.458], [8.739, 8.489, 12.398], [6.547, 10.173, 17.435], [7.017, 1.331, 15.193], [5.019, 2.216, 17.252], [4.889, 6.863, 16.373], [4.152, 1.114, 12.408], [0.868, 9.826, 19.274], [2.32, 0.724, 19.336], [7.725, 7.604, 13.456], [6.777, 5.684, 15.051], [10.333, 6.572, 21.084], [5.732, 8.42, 16.818], [9.018, 4.874, 15.955], [7.584, 1.134, 16.785], [1.165, 4.628, 20.004], [0.857, 10.119, 15.228], [7.58, 2.894, 17.516]]}, "run_times": ["melt and quench of 2 cells with the learned potential PET-MAD, 64 runs (172 atoms): 2,326 to 5,954 s each on 4 vCPUs (AMD EPYC, Intel Xeon).", "r²SCAN relaxation, 128 runs (172 atoms): 147 to 1,812 s each on 16 vCPUs (AMD EPYC, Intel Xeon).", "HSE06 single point, 4 runs (172 atoms): 486 to 867 s each on 16 vCPUs (AMD EPYC, Intel Xeon)."]}